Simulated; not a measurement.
{"formula": "Y4RhPd2", "space_group": "R-3m", "property": "electric field gradients and quadrupole couplings", "method": {"name": "r²SCAN", "program": "our DFT code", "known_error": "In our tests on 74 crystals, 83 quadrupole couplings of various elements lay typically 10% from the measured ones, and within 25% four times in five, though small ones can be far off."}, "notes": ["The gradients are for atoms at rest. Vzz is the tensor's principal value of largest size. A coupling is the size of eQVzz/h, for the isotope's tabulated quadrupole moment Q (Stone, IAEA, INDC(NDS)-0833, 2021). A site's number counts its element's sites in the structure's order.", "The gradient at Pd is what is left of large parts that cancel. In our repeats of gradients over 0.3 × 10²¹ V/m² that passed our other checks, our DFT code's and VASP's sizes differed by over a quarter at 3 of 36 sites of Pd and 12 of 55 of Pt."], "caution": "Some of these results are doubtful; see the notes after them.", "values": {"sites": {"Y1": {"Vzz_1e21_V_per_m2": -5.69, "asymmetry": 0.0}, "Y2": {"Vzz_1e21_V_per_m2": 5.78, "asymmetry": 0.0}, "Rh": {"Vzz_1e21_V_per_m2": 0.79, "asymmetry": 0.0}, "Pd": {"Vzz_1e21_V_per_m2": -3.14, "asymmetry": 0.0, "Vzz_axis": "along c (towards a neighbouring Y)", "isotope": "105Pd", "quadrupole_coupling_size_MHz": 50.1, "highest_NQR_line_MHz": 15.0}}}, "structure": {"cell": {"a": 4.867, "c": 24.181}, "sites": [["Y", "6c", 0, 0, 0.1233], ["Y", "6c", 0, 0, 0.3739], ["Rh", "3a", 0, 0, 0], ["Pd", "6c", 0, 0, 0.2502]], "relaxed_in": "r²SCAN", "starting_structure": "a calculated one from the Alexandria database"}, "ground_state": {"method": "r²SCAN", "program": "our DFT code", "energy_above_hull_meV_per_atom": 70, "magnetic_order": "none"}, "notes_on_the_results": {"notes": ["By Löwdin's projections, Pd's d orbitals hold 9.29 electrons, and dxy + dx²−y² − (dxz + dyz)/2 − dz² is 0.00, with z along the axis of Vzz. These counts move charge from anions to cations, so they compare only between sites with like neighbours, and to about 0.03 electron. A positive imbalance makes Vzz more positive, but uneven p orbitals, which aren't counted, often outweigh it.", "At Y1, Y2 and Rh, a coarser mesh of k-points may change the gradient by up to a quarter, or by 0.04 × 10²¹ V/m² where it is small."]}, "run_times": {"this_property": ["Our DFT code, r²SCAN single point with electric field gradients (7 atoms, 2,916 k-points): 20 s on 16 vCPUs (Intel Xeon).", "Our DFT code, r²SCAN single point with electric field gradients (7 atoms, 1,323 k-points): 53 s on 4 vCPUs (Intel Xeon).", "Our DFT code, r²SCAN single point (7 atoms, 500 k-points): 21 s on 4 vCPUs (Intel Xeon).", "Together these used 10 vCPU-minutes."]}}